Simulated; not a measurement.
{"formula": "NiPt6Si2", "space_group": "C2/m", "property": "Bader charges", "method": {"name": "r²SCAN, with Bader's analysis of the density", "program": "our DFT code", "known_error": "In our tests on over 100 crystals, our DFT code's and VASP's mean charges of an element differed by 0.01 e in the median, and by about 0.3 e at most, in perchlorates, where our DFT code's match a calculation with all the electrons."}, "notes": ["Sites are numbered by element in the order of the structure's list, and are given only where an element's atoms differ by 0.05 e or more.", "A Bader charge is not an oxidation state: in a salt it's usually smaller, and in an alloy it also counts how the atoms share the space.", "Our own script averages the atoms' charges, and gives any maximum of the density on a bond between two like atoms of a non-metal or metalloid to those atoms.", "Electrons between the atoms, as in an electride, count as an atom's unless the density has a maximum there.", "The values leave out spin–orbit coupling."], "values": {"mean_charges_e": {"Ni": 0.25, "Pt": -0.54, "Si": 1.5}, "charges_of_unlike_sites_e": {"Pt1": -0.45, "Pt2": -0.59, "Pt3": -0.58}, "mean_basin_volumes_Å3": {"Ni": 9.3, "Pt": 17.2, "Si": 7.8}}, "structure": {"cell": {"a": 11.124, "b": 3.752, "c": 7.957, "beta": 129.52}, "sites": [["Ni", "2a", 0, 0, 0], ["Pt", "4i", 0.001, 0, 0.3286], ["Pt", "4i", 0.2995, 0, 0.3556], ["Pt", "4i", 0.3344, 0, 0.9883], ["Si", "4i", 0.3815, 0, 0.7259]], "relaxed_in": "r²SCAN", "starting_structure": "a calculated one from the Alexandria database"}, "ground_state": {"method": "r²SCAN", "program": "our DFT code", "energy_above_hull_meV_per_atom": 95, "magnetic_order": "none"}, "run_times": {"this_property": ["Our DFT code, r²SCAN single point with Bader charges (9 atoms, 756 k-points): 23 s on 16 vCPUs (AMD EPYC)."]}}